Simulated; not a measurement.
{"formula": "GaPO3Se", "space_group": "P1", "property": "second-order optical susceptibility", "method": {"name": "r²SCAN perturbation theory to third order, for the electrons at low frequency with the ions held", "program": "The DFT code, with our own scripts for the figures over directions", "known_error": "In our tests on 17 crystals with gaps over 1.5 eV in r²SCAN, a main entry was typically 15% from the one measured with infrared light and at worst 3 times it, in NaNO₂, and small entries were far rougher."}, "notes": ["The response has local fields but no excitons, and keeps r²SCAN's own gap, which is about 3.6 eV on its k-mesh, though a mesh can miss the band edges.", "d is half of χ⁽²⁾, in Voigt's notation with x along a and y in the plane of a and b. Symmetry, and Kleinman's at low frequency, gives the entries that aren't listed, and all change sign in the inverted crystal.", "A powder's d is Kurtz and Perry's root mean square over orientations, which ignores phase matching. The largest d is a size, without its sign.", "The remaining notes are on the crystal's structure and ground state.", "The gap in r²SCAN is typically 20 to 30% too narrow, by our tests."], "values": {"powder_d_pm_per_V": 3.02, "largest_d_with_pump_and_harmonic_polarised_alike_pm_per_V": 6.05, "light_polarised_for_that_d": "at θ = 30° from z and φ = 169° from x", "d_pm_per_V": {"d13": 3.78, "d33": -2.56, "d12": -1.82, "d14": 1.31, "d11": -1.17, "d16": 0.65, "d22": -0.29, "d32": 0.24, "d31": -0.24, "d23": 0.22}, "refractive_indices_for_light_polarised": {"at θ = 82° from z and φ = −85° from x": 1.668, "at θ = 86° from z and φ = −176° from x": 1.74, "at θ = 9° from z and φ = 69° from x": 1.952}, "miller_ratio_pm_per_V": 0.281}, "structure": {"cell": {"a": 4.867, "b": 5.015, "c": 5.562, "alpha": 112.66, "beta": 92.83, "gamma": 117.77}, "sites": [["Ga", "1a", 0, 0, 0], ["P", "1a", 0.7417, 0.4893, 0.2334], ["O", "1a", 0.4077, 0.2662, 0.2543], ["O", "1a", 0.7333, 0.7458, 0.1519], ["O", "1a", 0.8538, 0.2857, 0.0233], ["Se", "1a", 0.1256, 0.7389, 0.6113]], "relaxed_in": "r²SCAN", "starting_structure": "a calculated one from the Open Quantum Materials Database"}, "ground_state": {"method": "r²SCAN", "program": "dft", "energy_above_hull_meV_per_atom": 87, "magnetic_order": "none"}, "notes_on_the_results": {"notes": ["Miller's ratio is the powder's d over the cube of the mean linear susceptibility. The run bounds its own numerical error at 0.01 pm/V in an entry of d."]}, "run_times": {"this_property": ["r²SCAN DFPT Raman tensors and χ⁽²⁾ with their ground state (6 atoms, 36 k-points, 5×5×5 k-mesh for the density and further k-points of its own for the field's response): 61 s on 16 vCPUs (Intel Xeon)."]}}